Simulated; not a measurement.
{"formula": "Ag3Cu3P2S8", "space_group": "P1", "property": "surface energy and band edges", "of": {"face": "(0 1 0)", "terminations": ["S, with Cu2S at 0.21 Å beneath it as cut", "2 S, with AgCu at 0.14 Å beneath it as cut"]}, "method": {"name": "r²SCAN on a slab, with HSE06 for the band edges that are marked so", "program": "dft", "known_error": "In our tests on ten faces, ionisation energies were on average 0.4 eV off in HSE06 and 0.8 in r²SCAN, and up to 1.1 and 1.7 too low (MgO), and seven faces' affinities 0.3 and 0.4 eV off on average, and up to 0.9 and 1.2; the surface energy is untested."}, "notes": ["The cut breaks 6.2 Cu–S (2.29 to 2.34 Å) and 2.1 Ag–S (2.56 Å) bonds per nm², for the two new faces together.", "The slab's two sides differ, so its energy and stress are their means, and any pair of numbers is in the order of the terminations.", "The slab is bare and stoichiometric. A learned potential (PET-OMat) chose its cut and starting positions, from which r²SCAN relaxed it, with its middle held. A reconstruction may have been missed.", "The remaining notes are on the crystal's structure and ground state.", "r²SCAN puts Cu's and Ag's filled d levels too high, so such a compound's gap is typically 0.6 to 1.1 eV too narrow, and can close."], "values": {"mean_surface_energy_J_per_m2": 0.2, "ionisation_energy_eV": [5.45, 5.28], "electron_affinity_eV": [3.99, 3.82], "ionisation_energy_hse06_eV": [6.05, 5.87], "electron_affinity_hse06_eV": [3.71, 3.53], "mean_tensile_surface_stress_averaged_over_directions_N_per_m": 0.3, "outer_atoms_move_out_from_slab_middle_A": [{"S": 0.03}, {"S": {"least": -0.05, "greatest": 0.12}}]}, "structure": {"cell": {"a": 6.261, "b": 6.365, "c": 7.705, "alpha": 89.59, "beta": 89.63, "gamma": 89.48}, "sites": [["Ag", "1a", 0, 0, 0], ["Ag", "1a", 0.0079, 0.474, 0.7398], ["Ag", "1a", 0.4834, 0.2983, 0.4914], ["Cu", "1a", 0.0023, 0.4863, 0.2464], ["Cu", "1a", 0.4877, 0.8577, 0.7512], ["Cu", "1a", 0.494, 0.8416, 0.2468], ["P", "1a", 0.4944, 0.3482, 0.0019], ["P", "1a", 0.9805, 0.974, 0.4919], ["S", "1a", 0.313, 0.9351, 0.4967], ["S", "1a", 0.3624, 0.5026, 0.2161], ["S", "1a", 0.4001, 0.0326, 1.0012], ["S", "1a", 0.4005, 0.5022, 0.7772], ["S", "1a", 0.821, 0.363, 0.0141], ["S", "1a", 0.8521, 0.8471, 0.7159], ["S", "1a", 0.859, 0.8161, 0.278], ["S", "1a", 0.8894, 0.2846, 0.4752]], "relaxed_in": "r²SCAN", "starting_structure": "a calculated one from the Materials Project", "slab": {"atoms": 48, "thickness_A": 19.1, "surface_cell": {"a": 6.26, "b": 7.71, "gamma": 90.4}}}, "ground_state": {"method": "r²SCAN", "program": "dft", "energy_above_hull_meV_per_atom": 6, "magnetic_order": "none"}, "run_times": {"this_property": ["The learned potential PET-OMat, first guess at the structure, which DFT may not use (16 atoms): 11 s on 4 vCPUs (AMD EPYC).", "The learned potential PET-OMat, screening and relaxations of candidate slabs, 3 runs (at most 128 atoms): from 4.7 min (1 face) to 15 min (18 faces) on 16 vCPUs (AMD EPYC), summing to 26 min.", "r²SCAN single point, 11 runs (cell with vacuum): from 16 s (48 atoms, 4 k-points) to 87 s (80 atoms, 12 k-points) on 16 vCPUs (AMD EPYC), summing to 7.7 min.", "r²SCAN single point, 4 runs: from 21 s (16 atoms, 40 k-points) to 32 s (32 atoms, 4 k-points, cell with vacuum) on 4 vCPUs, summing to 1.8 min.", "r²SCAN relaxation in a fixed cell (48 atoms, 6 k-points, cell with vacuum, 5 steps): 6.7 min on 4 vCPUs (AMD EPYC 7571).", "r²SCAN relaxation in a fixed cell, 5 runs (cell with vacuum): from 46 s (32 atoms, 9 k-points, 6 steps) to 1.9 min (80 atoms, 6 k-points, 5 steps) on 16 vCPUs (AMD EPYC), summing to 5.8 min.", "r²SCAN single point with band energies, 3 runs (cell with vacuum): from 65 s (48 atoms, 12 k-points, bands at 20 k-points) to 3.5 min (80 atoms, 12 k-points, bands at 17 k-points) on 16 vCPUs (AMD EPYC), summing to 6.8 min.", "r²SCAN single point with band energies, 2 runs (16 atoms, bands at 1 k-point): 20 s (24 k-points) and 36 s (54 k-points) on 4 vCPUs (AMD EPYC).", "HSE06 single point with band energies (16 atoms, 54 k-points, bands at 4 k-points): 39 s on 32 vCPUs (AMD EPYC).", "HSE06 single point, 3 runs (4 k-points, cell with vacuum): from 5.2 min (32 atoms) to 25 min (48 atoms) on 16 vCPUs (AMD EPYC), summing to 49 min.", "Together these used 26 vCPU-hours.", "These runs were for 3 cuts of its faces together."]}}